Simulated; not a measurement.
{"material": "amorphous La₂Hf₂O₇", "defect": "interstitial Cu", "method": "These results are calculated by density functional theory, in the hybrid HSE06 unless a key names another functional. The film is modelled by 6 periodic cells, with no surface, which were chosen from 8 for a low energy and a wide gap. First the learned potential PET-MAD-S 1.6 quenched them from the melt at about 80 K/ps, with springs to keep hot anions from pairing. r²SCAN then aged each by keeping whichever of over 100 local disturbances lowered it, and r²SCAN+rVV10 relaxed it to zero stress. Plain r²SCAN then relaxed its atoms once more. Each site is a random hollow of a cell. The film only relaxes about the defect, and isn't melted or annealed with it, so an impurity that was there during growth may be bonded otherwise. The search can move the defect by a bond or more, and to another place at each charge. Our plane-wave PAW DFT code relaxed each charge at fixed volume and spin, first in r²SCAN (500 eV) from distorted starts and from the neighbouring charges' structures, and then in HSE06 (450 eV) from the best of those, at Γ. Spin–orbit coupling and zero-point motion are left out. Charged cells have Kumagai and Oba's correction, and vertical levels that of Gake et al., both in our own code, with the film's dielectric constants from perturbation theory in r²SCAN, at Γ in one to three of its cells.", "known_error": "In our tests, mostly on vacancies, H and main-group guests in oxides and nitrides, a site's thermodynamic level in HSE06 moved by 0.05 eV in VASP at the same structures (root mean square), by 0.2 in a cell four times as large, and by 0.2 with 60% more starts, which moved a mean of six sites by 0.1. Most hardly moved, and a few by 1 eV or more. Those starts moved HSE06's vertical levels by 0.4 eV, and formation energies in both HSE06 and r²SCAN by 0.2, apart from two sites in Si₃N₄. Where we compared them, HSE06's gaps of such cells lay from about 1.5 eV under measured ones (SiO₂ and AlN) to about 1 over (Nb₂O₅), so whether a level near an edge is in a real film's gap isn't settled.", "check_against_measurements": "In HSE06, eleven vertical levels in amorphous oxides were 0.9 eV from measured absorption, photoemission and detrapping energies (root mean square), which misses our bar of 0.6, though an absorption also has the attraction that these leave out. The error in a change was 1.2 eV, against 2.1 for predicting none. HSE06's thermodynamic levels in two silicate glasses failed against redox potentials in melts: under 80% of pairs were in order, and changes were worse than predicting none. A melt compensates each charge and these cells don't, and the errors follow the defect's charge, by about 1 eV for each unit.", "definitions": "A level is the Fermi level at which two relaxed charges are equal in energy, whatever barrier lies between them. A vertical level keeps the atoms of its first charge, and has no attraction between electron and hole. Each method's edges are its own highest filled and lowest empty levels of the same cell with nothing added. They can be tail states, and they and the film's own traps can lie on the miscoordinated atoms that a fast quench leaves. U is the level at which a charge gains an electron less that at which it loses one. It is given only at sites where every carrier is on or beside the defect, and the spin on the Cu changes in both steps with no bond between anions made or broken, so its mean needn't be the difference of the mean levels. A carrier counts as spread if under about half of it lies in a sphere of 15 atoms' volume. So small a cell can't hold a shallow, hydrogen-like state. A state with no unpaired electron is spin-restricted. Each method has its own state of each charge, which is the lowest that it found, except that one with a spread carrier has to be 0.7 eV lower to count, and one with a carrier trapped elsewhere 0.5 eV. Charges that weren't tried can be lower, as the film itself can trap further carriers. A bond is any contact within 0.45 Å of the covalent radii's sum that no third atom bridges at over 80°. Formation energies have the Fermi level at the method's own valence edge, and exchange atoms with fcc Cu. They leave out what the glass itself gained, where undoing the defect shows a gain. If the Cu held all the change, its formal valence would be the charge. An atom's spin or share is that in its Voronoi cell.", "charges_tried": ["+3", "+2", "+1", "0", "−1"], "site": "4 of 6", "place_angstrom": [7.41, 2.27, 10.45], "the_host_cells_atoms_by_number_of_bonds_in_r2scan": {"Hf": {"5": 1, "6": 17, "7": 2}, "La": {"6": 4, "7": 8, "8": 8}, "O": {"3": 20, "4": 45, "5": 5}}, "structure_before_relaxing_made_from_the_r2scan_host": {"lattice_angstrom": [[12.115, -0.033, -0.214], [-0.045, 11.335, 0.431], [-0.214, 0.438, 11.78]], "positions_angstrom": {"Hf1": [11.78, 10.47, 8.44], "Hf2": [11.48, 3.93, 7.73], "Hf3": [9.58, 3.86, 5.01], "Hf4": [0.79, 9.04, 11.22], "Hf5": [2.85, 4.09, 6.02], "Hf6": [7.45, 6.61, 6.14], "Hf7": [3.9, 0.92, 6.34], "Hf8": [0.33, 4.53, 2.94], "Hf9": [9.49, 1.21, 7.01], "Hf10": [3.72, 2.42, 3.08], "Hf11": [0.78, 6.91, 5.06], "Hf12": [2.95, 10.09, 8.84], "Hf13": [5.0, 4.72, 8.55], "Hf14": [10.8, 7.06, 7.2], "Hf15": [3.25, 10.85, 0.73], "Hf16": [1.59, 2.28, 0.96], "Hf17": [5.7, 8.06, 9.37], "Hf18": [6.61, 2.56, 7.28], "Hf19": [8.45, 10.87, 1.61], "Hf20": [7.06, 6.31, 0.39], "La21": [6.86, 10.0, 6.96], "La22": [9.32, 9.34, 10.6], "La23": [10.02, 10.01, 4.84], "La24": [6.19, 8.54, 3.3], "La25": [4.07, 7.78, 6.28], "La26": [6.25, 0.02, 9.93], "La27": [6.33, 4.81, 3.33], "La28": [10.46, 1.84, 10.33], "La29": [0.29, 1.5, 4.88], "La30": [9.88, 6.97, 2.95], "La31": [3.67, 7.39, 0.85], "La32": [7.24, 1.2, 3.9], "La33": [8.31, 4.99, 9.38], "La34": [9.49, 2.85, 1.51], "La35": [5.47, 3.1, 11.91], "La36": [1.91, 6.31, 9.0], "La37": [11.8, 10.57, 1.74], "La38": [2.81, 10.19, 4.06], "La39": [11.21, 5.88, 11.34], "La40": [2.29, 2.3, 9.07], "O41": [7.58, 1.0, 8.11], "O42": [5.24, 6.16, 1.79], "O43": [2.29, 2.12, 6.02], "O44": [8.21, 2.67, 5.99], "O45": [6.75, 4.71, 7.19], "O46": [4.05, 3.92, 4.35], "O47": [6.97, 4.8, 12.55], "O48": [9.63, 3.07, 8.34], "O49": [9.87, 9.27, 2.55], "O50": [8.52, 11.35, 6.06], "O51": [7.59, 1.73, 12.24], "O52": [6.16, 7.61, 7.41], "O53": [1.59, 9.38, 1.24], "O54": [10.88, 2.55, 6.19], "O55": [3.54, 2.99, 1.12], "O56": [4.48, 3.05, 7.15], "O57": [9.78, 11.3, 12.07], "O58": [3.11, 10.34, 6.75], "O59": [7.2, 10.55, 3.19], "O60": [10.81, 5.15, 6.13], "O61": [11.02, 7.76, 5.17], "O62": [11.36, 5.74, 8.77], "O63": [7.73, 6.93, 2.14], "O64": [3.67, 7.91, 8.76], "O65": [8.89, 6.51, 7.61], "O66": [11.16, 8.19, 11.64], "O67": [5.08, 9.94, 8.79], "O68": [8.05, 8.41, 5.41], "O69": [10.08, 0.16, 8.59], "O70": [0.92, 4.24, 1.02], "O71": [11.79, 10.57, 10.49], "O72": [5.17, 9.45, 5.15], "O73": [1.14, 8.99, 9.14], "O74": [6.03, 5.98, 9.76], "O75": [3.68, 5.57, 7.15], "O76": [4.15, 9.44, 2.09], "O77": [1.37, 4.11, 7.54], "O78": [9.55, 0.65, 2.72], "O79": [3.93, 0.82, 4.26], "O80": [6.22, 3.16, 9.29], "O81": [11.11, 11.31, 6.64], "O82": [1.38, 11.53, 8.6], "O83": [5.44, 8.06, 11.37], "O84": [8.5, 6.93, 11.04], "O85": [0.31, 10.76, 4.24], "O86": [9.7, 4.05, 11.02], "O87": [10.61, 5.0, 1.75], "O88": [2.54, 0.59, 1.94], "O89": [2.93, 9.93, 10.95], "O90": [0.16, 6.55, 3.17], "O91": [1.44, 4.99, 4.81], "O92": [0.82, 7.02, 7.06], "O93": [1.57, 7.12, 11.24], "O94": [8.52, 5.58, 4.7], "O95": [7.6, 9.7, 0.21], "O96": [7.38, 9.25, 9.27], "O97": [3.92, 0.7, 8.39], "O98": [11.09, 3.34, 3.69], "O99": [11.78, 1.6, 0.8], "O100": [5.69, 2.5, 2.6], "O101": [1.88, 1.43, 11.23], "O102": [4.89, 11.77, 0.14], "O103": [10.6, 8.78, 8.16], "O104": [5.83, 6.6, 4.84], "O105": [2.37, 7.94, 4.63], "O106": [1.59, 2.78, 3.08], "O107": [3.48, 4.38, 9.75], "O108": [12.21, 2.99, 9.39], "O109": [5.9, 1.05, 6.05], "O110": [8.31, 3.3, 3.45], "Cu111": [7.41, 2.27, 10.45]}}, "gap_in_hse06_ev": 5.4, "gap_in_r2scan_ev": 4.3, "levels": [{"charges": "+3/+2", "above_valence_edge_in_hse06_ev": 0.71, "below_conduction_edge_in_hse06_ev": 4.69, "above_valence_edge_in_r2scan_ev": 0.34}, {"charges": "+2/+1", "above_valence_edge_in_hse06_ev": 1.68, "below_conduction_edge_in_hse06_ev": 3.72, "above_valence_edge_in_r2scan_ev": 0.97}, {"charges": "+1/0", "above_valence_edge_in_hse06_ev": 4.62, "below_conduction_edge_in_hse06_ev": 0.79, "above_valence_edge_in_r2scan_ev": 3.91}, {"charges": "0/−1", "above_valence_edge_in_hse06_ev": 3.78, "below_conduction_edge_in_hse06_ev": 1.62, "above_valence_edge_in_r2scan_ev": 2.93}, {"charges": "+1/−1", "above_valence_edge_in_hse06_ev": 4.2, "below_conduction_edge_in_hse06_ev": 1.2, "above_valence_edge_in_r2scan_ev": 3.42}], "vertical_levels": [{"from_charge": "+3", "to_charge": "+2", "above_valence_edge_in_hse06_ev": 2.09, "below_conduction_edge_in_hse06_ev": 3.31}, {"from_charge": "+2", "to_charge": "+1", "above_valence_edge_in_hse06_ev": 3.62, "below_conduction_edge_in_hse06_ev": 1.79}, {"from_charge": "+1", "to_charge": "+2", "above_valence_edge_in_hse06_ev": 0.14, "below_conduction_edge_in_hse06_ev": 5.26}, {"from_charge": "0", "to_charge": "+1", "above_valence_edge_in_hse06_ev": 2.32, "below_conduction_edge_in_hse06_ev": 3.09}, {"from_charge": "0", "to_charge": "−1", "above_valence_edge_in_hse06_ev": 4.7, "below_conduction_edge_in_hse06_ev": 0.71}, {"from_charge": "−1", "to_charge": "0", "above_valence_edge_in_hse06_ev": 2.82, "below_conduction_edge_in_hse06_ev": 2.58}], "u_by_charge_in_hse06_ev": {"+2": 0.97, "+1": 2.93, "0": -0.83}, "states_in_hse06": [{"charge": "+3", "unpaired_electrons": 0, "carriers": "on or beside the defect", "lowest_of_the_charges_tried_at_fermi_levels": "below 0.71 eV", "formation_energy_in_r2scan_ev": -2.17, "correction_included_in_hse06_ev": 1.03, "bonds_of_the_added_Cu": "O at 1.82, O at 1.84, O at 1.86, O at 1.89 Å", "other_minima": [{"uncorrected_energy_over_this_in_hse06_ev": 0.21, "unpaired_electrons": 2}], "unpaired_electrons_tried_in_either_method": [0, 2], "starts": {"HSE06": 2, "r²SCAN": 28}, "largest_force_ev_per_angstrom": 0.019, "relaxed_positions_of_atoms_that_moved_over_0.15_angstrom": {"Hf7": [4.02, 1.02, 6.31], "Hf12": [2.8, 10.35, 8.81], "Hf13": [4.98, 5.09, 8.56], "Hf18": [6.54, 2.74, 7.39], "Hf19": [8.63, 10.57, 1.81], "La23": [10.12, 9.82, 5.2], "La25": [4.04, 7.83, 6.47], "La26": [6.24, 0.05, 10.16], "La28": [11.21, 1.43, 10.39], "La33": [8.32, 5.34, 9.33], "La35": [5.39, 3.31, 11.73], "La36": [1.88, 6.12, 9.01], "La37": [11.92, 10.55, 1.96], "La38": [2.93, 10.25, 4.2], "La40": [2.42, 2.38, 9.16], "O41": [7.64, 1.35, 8.54], "O43": [2.39, 2.11, 5.83], "O44": [8.21, 2.72, 6.17], "O48": [9.72, 2.85, 8.56], "O49": [9.91, 9.32, 2.77], "O51": [7.45, 1.84, 11.29], "O57": [9.92, 11.25, 12.21], "O58": [2.91, 10.61, 6.7], "O59": [7.05, 10.53, 3.08], "O60": [10.74, 5.06, 6.26], "O61": [11.06, 7.6, 5.09], "O63": [7.77, 7.09, 2.11], "O64": [3.98, 6.99, 8.99], "O67": [4.6, 9.45, 8.43], "O71": [11.71, 10.44, 10.38], "O74": [6.2, 6.08, 9.97], "O75": [3.65, 5.55, 6.99], "O78": [9.16, 0.83, 2.49], "O79": [4.3, 0.85, 4.24], "O80": [6.21, 3.48, 9.29], "O82": [1.21, 11.75, 8.71], "O83": [5.48, 8.23, 11.42], "O86": [9.36, 3.64, 10.88], "O96": [7.19, 9.5, 9.27], "O100": [5.73, 2.49, 2.45], "O101": [1.63, 1.35, 11.27], "O102": [4.72, 11.91, 0.08], "O103": [10.65, 8.9, 7.57], "O108": [12.38, 3.3, 9.59], "O109": [6.04, 1.0, 6.31], "Cu111": [8.47, 2.41, 9.88]}}, {"charge": "+2", "unpaired_electrons": 1, "carriers": "on or beside the defect", "lowest_of_the_charges_tried_at_fermi_levels": "above 0.71 eV and below 1.68 eV", "formation_energy_in_r2scan_ev": -1.82, "correction_included_in_hse06_ev": 0.55, "bonds_of_the_added_Cu": "O at 1.96, O at 2.02, O at 2.03, O at 2.03 Å", "atoms_with_most_spin": [{"atom": "Cu111", "spin": 0.67}, {"atom": "O86", "spin": 0.1, "from_the_added_atom_angstrom": 2.0, "bonds": "Cu at 1.96, La at 2.38, La at 2.46, La at 2.71, La at 2.99 Å"}], "other_minima": [{"uncorrected_energy_over_this_in_hse06_ev": 0.25, "unpaired_electrons": 1}], "unpaired_electrons_tried_in_either_method": [1], "starts": {"HSE06": 3, "r²SCAN": 20}, "largest_force_ev_per_angstrom": 0.004, "relaxed_positions_of_atoms_that_moved_over_0.15_angstrom": {"Hf7": [4.01, 1.04, 6.29], "Hf12": [2.82, 10.35, 8.8], "Hf13": [5.0, 5.05, 8.56], "Hf18": [6.56, 2.7, 7.41], "La25": [4.05, 7.81, 6.44], "La26": [6.28, 0.01, 10.15], "La28": [11.25, 1.47, 10.33], "La33": [8.36, 5.25, 9.32], "La35": [5.39, 3.27, 11.8], "La36": [1.89, 6.09, 9.03], "La37": [11.86, 10.5, 1.86], "La38": [2.93, 10.25, 4.17], "La40": [2.46, 2.38, 9.17], "O41": [7.65, 1.29, 8.51], "O42": [5.23, 5.97, 1.53], "O43": [2.38, 2.12, 5.78], "O44": [8.24, 2.75, 6.21], "O48": [9.86, 2.79, 8.58], "O51": [7.59, 1.59, 11.65], "O58": [2.92, 10.62, 6.69], "O59": [7.06, 10.63, 3.01], "O60": [10.75, 5.07, 6.27], "O64": [4.01, 6.95, 8.99], "O67": [4.6, 9.42, 8.41], "O73": [1.24, 9.04, 9.01], "O74": [6.24, 6.06, 9.94], "O75": [3.66, 5.55, 6.99], "O77": [1.39, 3.96, 7.49], "O78": [9.33, 0.76, 2.62], "O79": [4.29, 0.86, 4.23], "O80": [6.28, 3.42, 9.34], "O82": [1.23, 11.75, 8.72], "O83": [5.51, 8.2, 11.41], "O86": [9.47, 3.78, 10.94], "O96": [7.19, 9.48, 9.24], "O101": [1.66, 1.37, 11.27], "O102": [4.74, 11.89, 0.06], "O105": [2.37, 8.05, 4.76], "O107": [3.62, 4.31, 9.77], "O108": [12.46, 3.37, 9.6], "O109": [6.03, 1.03, 6.26], "Cu111": [8.48, 2.37, 10.01]}}, {"charge": "+1", "unpaired_electrons": 0, "carriers": "on or beside the defect", "lowest_of_the_charges_tried_at_fermi_levels": "above 1.68 eV and below 4.20 eV", "formation_energy_in_r2scan_ev": -0.86, "correction_included_in_hse06_ev": 0.21, "bonds_of_the_added_Cu": "O at 1.87, O at 1.89, O at 2.41, La at 2.94, La at 3.05 Å", "unpaired_electrons_tried_in_either_method": [0, 2], "starts": {"HSE06": 1, "r²SCAN": 24}, "largest_force_ev_per_angstrom": 0.035, "relaxed_positions_of_atoms_that_moved_over_0.15_angstrom": {"Hf12": [2.84, 10.28, 8.76], "Hf13": [4.95, 4.92, 8.54], "Hf17": [5.83, 7.83, 9.35], "La26": [5.77, -0.6, 10.2], "La28": [10.74, 1.79, 10.35], "La36": [1.89, 6.1, 9.05], "O41": [7.62, 1.17, 8.32], "O42": [5.24, 6.08, 1.59], "O43": [2.36, 2.06, 5.73], "O48": [9.8, 2.99, 8.41], "O51": [7.66, 1.74, 12.02], "O58": [3.03, 10.48, 6.69], "O64": [4.07, 6.88, 8.92], "O67": [4.7, 9.4, 8.6], "O74": [6.23, 5.9, 9.94], "O75": [3.66, 5.49, 6.95], "O77": [1.4, 3.94, 7.46], "O78": [9.4, 0.72, 2.7], "O79": [4.23, 0.8, 4.22], "O80": [6.22, 3.32, 9.31], "O82": [1.31, 11.68, 8.56], "O83": [5.53, 8.2, 11.32], "O89": [3.09, 10.04, 10.9], "O96": [7.26, 9.35, 9.25], "O105": [2.38, 8.0, 4.77], "O108": [12.37, 3.19, 9.48], "O109": [5.98, 1.0, 6.17], "Cu111": [7.7, 1.62, 10.15]}}, {"charge": "0", "unpaired_electrons": 1, "carriers": "on or beside the defect", "formation_energy_in_r2scan_ev": 3.06, "bonds_of_the_added_Cu": "O at 2.05, O at 2.07, La at 2.91, La at 2.91, La at 3.01 Å", "atoms_with_most_spin": [{"atom": "Cu111", "spin": 0.48}], "unpaired_electrons_tried_in_either_method": [1], "starts": {"HSE06": 1, "r²SCAN": 19}, "largest_force_ev_per_angstrom": 0.037, "relaxed_positions_of_atoms_that_moved_over_0.15_angstrom": {"Hf10": [3.74, 2.51, 3.19], "Hf19": [8.57, 10.75, 1.75], "La26": [6.11, -0.22, 9.98], "La28": [10.68, 1.74, 10.34], "La34": [9.69, 2.75, 1.55], "La35": [5.64, 2.93, 12.14], "La37": [11.88, 10.61, 1.87], "O42": [5.26, 6.32, 1.85], "O51": [7.52, 1.69, 13.06], "O55": [3.64, 2.88, 1.2], "O59": [7.53, 10.35, 3.46], "O68": [8.12, 8.4, 5.56], "O78": [9.91, 0.54, 2.82], "O85": [0.42, 10.7, 4.33], "O88": [2.38, 0.48, 1.9], "O100": [5.72, 2.59, 2.78], "Cu111": [7.85, 2.11, 9.81]}}, {"charge": "−1", "unpaired_electrons": 0, "carriers": "on or beside the defect", "lowest_of_the_charges_tried_at_fermi_levels": "above 4.20 eV", "formation_energy_in_r2scan_ev": 5.98, "correction_included_in_hse06_ev": -0.08, "bonds_of_the_added_Cu": "O at 2.16, O at 2.26, La at 2.82, La at 2.88, La at 3.00, La at 3.09 Å", "other_minima": [{"uncorrected_energy_over_this_in_hse06_ev": 0.19, "unpaired_electrons": 0}], "unpaired_electrons_tried_in_either_method": [0], "starts": {"HSE06": 2, "r²SCAN": 17}, "largest_force_ev_per_angstrom": 0.025, "relaxed_positions_of_atoms_that_moved_over_0.15_angstrom": {"Hf10": [3.73, 2.54, 3.21], "Hf19": [8.59, 10.76, 1.78], "La26": [6.13, -0.23, 10.04], "La28": [10.6, 1.74, 10.35], "La33": [8.33, 4.97, 9.54], "La34": [9.65, 2.76, 1.52], "La35": [5.7, 2.88, 12.19], "La37": [11.88, 10.61, 1.89], "O46": [4.03, 4.09, 4.38], "O49": [9.99, 9.18, 2.56], "O51": [7.47, 1.66, 13.27], "O55": [3.64, 2.84, 1.22], "O59": [7.61, 10.31, 3.52], "O68": [8.17, 8.39, 5.66], "O78": [9.99, 0.52, 2.81], "O85": [0.44, 10.66, 4.35], "O86": [9.87, 4.1, 11.06], "O88": [2.32, 0.44, 1.9], "O95": [7.64, 9.65, 0.41], "O100": [5.72, 2.63, 2.83], "O102": [4.94, 11.65, 0.28], "O107": [3.38, 4.45, 9.65], "Cu111": [7.75, 2.07, 10.04]}}]}